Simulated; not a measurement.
{"formula": "Cs2RbOsO4", "space_group": "C2", "property": "a calculation that gave no result", "of": {"calculation": "magnetocrystalline anisotropy", "settings": {"functional": "r2SCAN", "self-consistent": false}}, "method": {"name": "magnetocrystalline anisotropy, for the crystal as relaxed in r²SCAN", "program": "dft"}, "notes": ["The remaining notes are on the crystal's structure and ground state.", "The magnetic orders were compared without spin–orbit coupling, which is strong on Os, and can change which is lowest.", "r²SCAN can choose the wrong magnetic order, or give one to a crystal that really has none."], "caution": "The crystal's structure or ground state is in some doubt; see the notes after the results.", "structure": {"cell": {"a": 9.339, "b": 7.857, "c": 6.731, "beta": 133.71}, "sites": [["Cs", "2a", 0, 0, 0], ["Cs", "2b", 0, 0.7409, 0.5], ["Rb", "2a", 0, 0.499, 0], ["Os", "2b", 0, 0.2522, 0.5], ["O", "4c", 0.1783, 0.2961, 0.4808], ["O", "4c", 0.2017, 0.2302, 0.8844]], "relaxed_in": "r²SCAN", "starting_structure": "a calculated one from the Alexandria database"}, "ground_state": {"method": "r²SCAN", "program": "dft", "energy_above_hull_meV_per_atom": 6, "magnetic_order": "ferromagnetic", "kind_of_order_is_decided_in_this_method": false}, "notes_on_the_results": {"notes": ["The anisotropy is not settled, since second variation couldn't be solved, and self-consistent runs alone aren't made for an order of so low a symmetry. The finest k-mesh has 100 points, with a smearing of 0.05 eV.", "The remaining notes are on the crystal's structure and ground state.", "The crystal's relaxation began in space group I-4 with 8 atoms in the primitive cell, and didn't keep that symmetry.", "The magnetic order is undecided, since the lowest states are too close to rank with confidence.", "Without a U, the gap in r²SCAN of a compound with moments on an open d shell can be several times too narrow."]}, "run_times": {"this_calculation": ["r²SCAN single point with force-theorem magnetic anisotropy, stopped by an error (8 atoms, 100 k-points, spin-polarised): 30 s on 16 vCPUs (Intel Xeon).", "r²SCAN single point (8 atoms, 100 k-points, spin-polarised): 40 s on 4 vCPUs (Intel Xeon).", "pymatgen, Ewald sums of magnetic dipoles: 1 s on 4 vCPUs (Intel Xeon).", "Together these used 11 vCPU-minutes."]}}